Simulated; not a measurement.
{"formula": "Ba5Sr2Au", "space_group": "Cmc2_1", "property": "electric field gradients and quadrupole couplings", "method": {"name": "r²SCAN", "program": "dft", "known_error": "In our tests on 74 crystals, none a known magnet or with a U, 83 quadrupole couplings lay typically 10% from the measured ones, but small ones can be far off, and in four salts with nearly degenerate d orbitals Fe's Mössbauer splittings were mostly 1.6 to 3 times too large."}, "notes": ["Spin–orbit coupling is left out, which can move the gradients at and beside Au. In our tests it moved some heavy elements' by next to nothing, and Bi's in Bi₂Se₃ by over half.", "The remaining notes are on the crystal's structure and ground state.", "r²SCAN can give a metal moments that are too large, or that the real one lacks, and can choose the wrong order."], "caution": "Some of these results are doubtful; see the notes after them.", "values": {"sites": null}, "structure": {"cell": {"a": 8.398, "b": 21.187, "c": 19.575}, "sites": [["Ba", "4a", 0, 0.119, 0], ["Ba", "4a", 0, 0.1218, 0.4413], ["Ba", "4a", 0, 0.1235, 0.22], ["Ba", "4a", 0, 0.376, 0.7124], ["Ba", "4a", 0, 0.3791, 0.9366], ["Ba", "4a", 0, 0.3796, 0.4953], ["Ba", "8b", 0.2483, 0.4623, 0.3159], ["Ba", "8b", 0.2497, 0.2828, 0.1183], ["Sr", "8b", 0.2497, 0.2844, 0.3186], ["Sr", "8b", 0.2498, 0.4624, 0.1192], ["Au", "4a", 0, 0.1285, 0.7198], ["Au", "4a", 0, 0.3722, 0.2176]], "relaxed_in": "r²SCAN", "starting_structure": "a calculated one from the Alexandria database"}, "ground_state": {"method": "r²SCAN", "program": "dft", "energy_above_hull_meV_per_atom": 62, "magnetic_order": "ferromagnetic", "kind_of_order_is_decided_in_this_method": false}, "notes_on_the_results": {"notes": ["The run for the nuclei lost most of the crystal's weak moments, so its values aren't those of the magnetic state.", "The gradients are for atoms at rest. Vzz is the tensor's principal value of largest size, in 10²¹ V/m², and η its asymmetry. C_Q is the size of eQVzz/h, for ¹⁹⁷Au, which has spin 3/2 and Q = +547 mb (Stone, IAEA, INDC(NDS)-0833, 2021). A site's number counts its element's sites in the structure's order. None is given as a value, since a gradient at Au didn't settle.", "The gradient at Au1 didn't settle, since its Vzz of about −10.43 changes by 3.88 on a coarser mesh of k-points.", "At Au2, Vzz = −11.4 at 88° to its shortest bond (to Ba) and η = 0.14, so ¹⁹⁷Au has C_Q = 151 MHz and its NQR line at 75.7 MHz. A coarser mesh of k-points changes it by 22%.", "By Löwdin's projections, Au2's d orbitals hold 9.70 electrons, and dxy + dx²−y² − (dxz + dyz)/2 − dz² is −0.01, with z along the axis of Vzz. These counts move charge from anions to cations, so they compare only between sites with like neighbours, and to about 0.03 electron. A positive imbalance makes Vzz more positive, but uneven p orbitals, which aren't counted, often outweigh it.", "Vzz at other sites: Ba1 +4.14, Ba2 +4.38 (with η = 0.87, so of unsure sign), Ba3 −3.97, Ba4 −3.88, Ba5 +4.37, Ba6 −4.55 (with η = 0.83, so of unsure sign), Ba7 −6.33, Ba8 −6.53, Sr1 +3.18, Sr2 +3.29. Vzz at Ba1, Ba3, Ba4, Ba5, Ba6, Ba7, Ba8 and Sr is unsure, since it changes much with the k-points.", "At another element's site that isn't called unsure, a coarser mesh of k-points may change the gradient by up to a quarter, or by 0.04 × 10²¹ V/m² where it is small.", "The remaining notes are on the crystal's structure and ground state.", "The crystal's relaxation began in space group Pbam with 16 atoms in the primitive cell, and didn't keep that symmetry.", "The magnetic order is undecided, since the lowest states are too close to rank with confidence."]}, "run_times": {"this_property": ["r²SCAN single point with electric field gradients, with its SCF unconverged, 3 runs (32 atoms, spin-polarised, 800 eV cutoff): from 43 min to 2.0 h (both of those: 40 k-points) on 32 vCPUs (Intel Xeon), summing to 4.2 h.", "r²SCAN single point with electric field gradients, 2 runs (32 atoms, spin-polarised, 800 eV cutoff): 1.9 h (40 k-points) and 3.3 h (80 k-points) on 32 vCPUs (Intel Xeon).", "r²SCAN single point, with its SCF unconverged (32 atoms, 72 k-points, spin-polarised): 23 min on 16 vCPUs (AMD EPYC).", "r²SCAN single point (32 atoms, 72 k-points, spin-polarised): 44 min on 32 vCPUs (Intel Xeon).", "Together these used 330 vCPU-hours."]}}